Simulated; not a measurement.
{"series": "dissociative adsorption, as the face changes (reaction: Ga(CH₃)₃(g) → Ga(CH₃)₂* + CH₃*; crystal: GaN; cover of the other sites: none)", "what_changes": "the face", "about": "These values are gathered from the members' own records, and the series may have further members that aren't given here. A pair of members is compared in the methods that have both. The methods disagree on it if two put it in opposite orders, each by more than any stated margin, and it's otherwise too close to tell if one is within that margin. Signs are counted likewise. A percentage is null where the mean size is within the margin. Agreement between methods doesn't show that they're right.", "quantities": [{"quantity": "the largest rise on the whole way from the reactants to the products, any desorption included, in eV", "methods_and_checks": ["Plane-wave PAW DFT on slabs in the DFT code, with no zero-point terms. A learned potential proposed the structures, r²SCAN+rVV10 converged them, and any other method is a single point on those. This sort of step missed our check against measurements. Against 3 measured activation energies of hydrides' and HCl's sticking on Si(001) and Ge(001), with zero-point terms added and the lowest of our mechanisms for each, r²SCAN+rVV10 was off by 0.33 eV on average (98% of their mean size), and too low in each. On the same structures the error was 0.26 eV (77%) in HSE06-D3(BJ), 0.21 eV (62%) in rev-vdW-DF2, 0.19 eV (57%) in RPBE. An apparent activation energy of sticking is only a rough measure of the saddle's energy from the gas. RPBE has no dispersion term, so can put a state that dispersion binds, as it does a large adsorbed molecule, far too high. The methods' agreement is therefore also counted without it."], "members": [{"member": "(000-1)-2×2 with metal adatoms, at an adatom and the nearest rest atom (bare Ga and bare N)", "r²SCAN+rVV10": 0.02, "HSE06-D3(BJ)": 0.02, "rev-vdW-DF2": 0.02, "RPBE": 0.03, "ωB97M-V": 0.03}, {"member": "(10-10), at two bonded surface atoms (bare Ga and bare N)", "note": "A path with no barrier was found. The rise from the adsorbed complex is unknown."}, {"member": "(11-20), at two bonded surface atoms (bare Ga and bare N)", "note": "No saddle was found. Its own record lists a doubt.", "r²SCAN+rVV10": 0.0}]}, {"quantity": "the adsorption energy, in eV", "methods_and_checks": ["Plane-wave PAW DFT on slabs in the DFT code, with no zero-point terms. A learned potential proposed the structures, r²SCAN+rVV10 converged them, and any other method is a single point on those. This sort of step missed our check against measurements. Against 3 measured activation energies of hydrides' and HCl's sticking on Si(001) and Ge(001), with zero-point terms added and the lowest of our mechanisms for each, r²SCAN+rVV10 was off by 0.33 eV on average (98% of their mean size), and too low in each. On the same structures the error was 0.26 eV (77%) in HSE06-D3(BJ), 0.21 eV (62%) in rev-vdW-DF2, 0.19 eV (57%) in RPBE. An apparent activation energy of sticking is only a rough measure of the saddle's energy from the gas. RPBE has no dispersion term, so can put a state that dispersion binds, as it does a large adsorbed molecule, far too high. The methods' agreement is therefore also counted without it."], "members": [{"member": "(000-1)-2×2 with metal adatoms, at an adatom and the nearest rest atom (bare Ga and bare N)", "r²SCAN+rVV10": -2.26, "HSE06-D3(BJ)": -2.54, "rev-vdW-DF2": -1.77, "RPBE": -0.57, "ωB97M-V": -2.47}, {"member": "(10-10), at two bonded surface atoms (bare Ga and bare N)", "r²SCAN+rVV10": -1.67, "HSE06-D3(BJ)": -1.79, "rev-vdW-DF2": -1.35, "RPBE": -0.15, "ωB97M-V": -1.75}], "agreement": {"margin": 0.03, "all methods but RPBE": {"on_each_member's_sign": {"agree": 2, "disagree": 0}, "on_each_pair's_order": {"agree": 1, "disagree": 0}}, "all methods": {"on_each_member's_sign": {"agree": 2, "disagree": 0}, "on_each_pair's_order": {"agree": 1, "disagree": 0}}, "HSE06-D3(BJ) against r²SCAN+rVV10": {"on_each_member's_sign": {"agree": 2, "disagree": 0}, "on_each_pair's_order": {"agree": 1, "disagree": 0}, "mean_difference": -0.2, "mean_absolute_difference_as_percent_of_the_mean_size": 10.2, "mean_absolute_difference_in_changes_between_members_as_percent_of_their_mean_size": 27.1}, "rev-vdW-DF2 against r²SCAN+rVV10": {"on_each_member's_sign": {"agree": 2, "disagree": 0}, "on_each_pair's_order": {"agree": 1, "disagree": 0}, "mean_difference": 0.405, "mean_absolute_difference_as_percent_of_the_mean_size": 20.6, "mean_absolute_difference_in_changes_between_members_as_percent_of_their_mean_size": 28.8}, "ωB97M-V against r²SCAN+rVV10": {"on_each_member's_sign": {"agree": 2, "disagree": 0}, "on_each_pair's_order": {"agree": 1, "disagree": 0}, "mean_difference": -0.145, "mean_absolute_difference_as_percent_of_the_mean_size": 7.4, "mean_absolute_difference_in_changes_between_members_as_percent_of_their_mean_size": 22.0}, "RPBE against r²SCAN+rVV10": {"on_each_member's_sign": {"agree": 2, "disagree": 0}, "on_each_pair's_order": {"agree": 1, "disagree": 0}, "mean_difference": 1.6, "mean_absolute_difference_as_percent_of_the_mean_size": 81.7, "mean_absolute_difference_in_changes_between_members_as_percent_of_their_mean_size": 28.8}}}, {"quantity": "the reaction energy, in eV", "methods_and_checks": ["Plane-wave PAW DFT on slabs in the DFT code, with no zero-point terms. A learned potential proposed the structures, r²SCAN+rVV10 converged them, and any other method is a single point on those. This sort of step missed our check against measurements. Against 3 measured activation energies of hydrides' and HCl's sticking on Si(001) and Ge(001), with zero-point terms added and the lowest of our mechanisms for each, r²SCAN+rVV10 was off by 0.33 eV on average (98% of their mean size), and too low in each. On the same structures the error was 0.26 eV (77%) in HSE06-D3(BJ), 0.21 eV (62%) in rev-vdW-DF2, 0.19 eV (57%) in RPBE. An apparent activation energy of sticking is only a rough measure of the saddle's energy from the gas. RPBE has no dispersion term, so can put a state that dispersion binds, as it does a large adsorbed molecule, far too high. The methods' agreement is therefore also counted without it."], "members": [{"member": "(000-1)-2×2 with metal adatoms, at an adatom and the nearest rest atom (bare Ga and bare N)", "r²SCAN+rVV10": -3.5, "HSE06-D3(BJ)": -3.8, "rev-vdW-DF2": -3.11, "RPBE": -2.13, "ωB97M-V": -3.85}, {"member": "(10-10), at two bonded surface atoms (bare Ga and bare N)", "r²SCAN+rVV10": -2.57, "HSE06-D3(BJ)": -2.71, "rev-vdW-DF2": -2.28, "RPBE": -1.19, "ωB97M-V": -2.65}, {"member": "(11-20), at two bonded surface atoms (bare Ga and bare N)", "note": "Its own record lists a doubt.", "r²SCAN+rVV10": -2.1, "HSE06-D3(BJ)": -2.22, "rev-vdW-DF2": -1.8, "RPBE": -0.66, "ωB97M-V": -2.16}], "agreement": {"margin": 0.03, "all methods but RPBE": {"on_each_member's_sign": {"agree": 3, "disagree": 0}, "on_each_pair's_order": {"agree": 3, "disagree": 0}}, "all methods": {"on_each_member's_sign": {"agree": 3, "disagree": 0}, "on_each_pair's_order": {"agree": 3, "disagree": 0}}, "HSE06-D3(BJ) against r²SCAN+rVV10": {"on_each_member's_sign": {"agree": 3, "disagree": 0}, "on_each_pair's_order": {"agree": 3, "disagree": 0}, "mean_difference": -0.187, "mean_absolute_difference_as_percent_of_the_mean_size": 6.9, "mean_absolute_difference_in_changes_between_members_as_percent_of_their_mean_size": 12.9}, "rev-vdW-DF2 against r²SCAN+rVV10": {"on_each_member's_sign": {"agree": 3, "disagree": 0}, "on_each_pair's_order": {"agree": 3, "disagree": 0}, "mean_difference": 0.327, "mean_absolute_difference_as_percent_of_the_mean_size": 12.0, "mean_absolute_difference_in_changes_between_members_as_percent_of_their_mean_size": 7.1}, "ωB97M-V against r²SCAN+rVV10": {"on_each_member's_sign": {"agree": 3, "disagree": 0}, "on_each_pair's_order": {"agree": 3, "disagree": 0}, "mean_difference": -0.163, "mean_absolute_difference_as_percent_of_the_mean_size": 6.0, "mean_absolute_difference_in_changes_between_members_as_percent_of_their_mean_size": 20.7}, "RPBE against r²SCAN+rVV10": {"on_each_member's_sign": {"agree": 3, "disagree": 0}, "on_each_pair's_order": {"agree": 3, "disagree": 0}, "mean_difference": 1.4, "mean_absolute_difference_as_percent_of_the_mean_size": 51.3, "mean_absolute_difference_in_changes_between_members_as_percent_of_their_mean_size": 5.0}}}]}